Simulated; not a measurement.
{"formula": "AuInZrS3", "space_group": "Cmcm", "property": "spin–orbit splittings at the band edges", "method": {"name": "r²SCAN with spin–orbit coupling", "program": "dft", "known_error": "In our tests on 11 semiconductors with no atom heavier than tellurium, r²SCAN's split-off energies were typically 5% under the measured ones (in Carrier and Wei, arXiv:cond-mat/0403409), while its gaps are usually too narrow, and its spin splittings have had only one test against measurement (Sakano et al., arXiv:1205.3005)."}, "notes": ["The bands, and so the gap, were made self-consistent with spin–orbit coupling, with no atom moved.", "The crystal has an inversion, which with time reversal keeps every level twofold, so no band's spins are split.", "Coordinates of k are in the reciprocal axes of the conventional cell."], "caution": "The crystal's structure or ground state is in some doubt; see the notes after the results.", "values": {"r²SCAN_gap_without_the_coupling_eV": 0.26, "r²SCAN_gap_with_the_coupling_eV": 0.22, "valence_top_at": "near k = (0.18, 1, 0)", "conduction_bottom_at": "near k = (0.4, 1, 0.5)", "valence_spin_splitting_meV": 0, "valence_spin_splitting_coefficient_α_eV_Å": 0, "conduction_spin_splitting_meV": 0, "conduction_spin_splitting_coefficient_α_eV_Å": 0}, "structure": {"cell": {"a": 3.697, "b": 14.765, "c": 10.046}, "sites": [["Au", "4c", 0, 0.3187, 0.25], ["In", "4c", 0, 0.6782, 0.25], ["Zr", "4a", 0, 0, 0], ["S", "4c", 0, 0.045, 0.25], ["S", "8f", 0, 0.3805, 0.0288]], "relaxed_in": "r²SCAN", "starting_structure": "a calculated one from the Open Quantum Materials Database"}, "ground_state": {"method": "r²SCAN", "program": "dft", "energy_above_hull_meV_per_atom": 105, "magnetic_order": "none"}, "notes_on_the_results": {"notes": ["Without the coupling, neither edge is a threefold level that lies clear of the other bands, so no split-off energy is given.", "The remaining notes are on the crystal's structure and ground state.", "In r²SCAN, a gap as narrow as this crystal's is often half the real one, or less."]}, "run_times": {"this_property": ["r²SCAN+SOC single point with band energies (12 atoms, 81 k-points, with a search for the band edges over many further k-points): 13 s on 16 vCPUs (AMD EPYC)."]}}